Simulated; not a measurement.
{"molecule": "Mo(CO)5(CNMe)", "what": "The cross section and rate for the ionisation of pentacarbonyl(methyl isocyanide)molybdenum by electrons, with its polarisability, in the gas", "formula": "C7H3MoNO5", "ligands": {"CO": "carbonyl", "CNMe": "methyl isocyanide"}, "about": "Each species is calculated as one molecule in vacuum, in its lowest form found. Molecules are chosen to fill series, and some have never been made.", "series": ["The ions of M(CO)5(CNMe), in the gas", "The ions of Mo(CO)5L (L neutral), in the gas", "The ions of Mo(CO)ₙ(CNMe), in the gas"], "method": {"structure": "The lowest form found of the neutral, a singlet, from starts that the learned potential OrbMol-v2 proposed. It was relaxed in ωB97X-D3(BJ), in PySCF.", "cross_section": "The binary-encounter-Bethe (BEB) model of Kim and Rudd (Phys. Rev. A 50, 3954), a formula with no fitted constant, on the binding and kinetic energies of Hartree–Fock orbitals from PySCF 2.15.1. Those are in def2-TZVP. The level with the largest share (100%) of the orbital that ωB97X-D3(BJ)'s ion lacks is moved to ωB97M-V's vertical ionisation energy, as is any that lies above that, and the others keep Hartree–Fock's energies, which are often too deep. The rates depend strongly on those levels, so they're rougher than the peak. It's the total over all the ions that a collision gives, but leaves out excitation followed by autoionisation. Orbitals of like energies are listed together. Atoms beyond Ne have that basis uncontracted, and SBKJC core potentials, after Huo and Kim (Chem. Phys. Lett. 319, 576). Ionisation from those cores is left out.", "on_G₀W₀'s_levels": "The same sum, on ωB97X-D3(BJ)'s orbitals in that basis, with their binding energies from PySCF's G₀W₀ (density-fitted, by analytic continuation), and with no level moved. Each estimates a band of the photoelectron spectrum, without spin–orbit coupling, though beyond about 20 eV a real band often breaks up into satellites. Levels that DFT puts deeper than 40 eV only keep DFT's energies, and are marked so. A level's make-up is Löwdin's, in the free atoms' orbitals.", "dipole_and_polarisability": "ωB97M-V without its VV10 term, in PySCF, with all electrons in x2c-TZVPPall and diffuse functions. The polarisability is the electronic part alone, from the dipole in small static fields."}, "checks_against_measurements": ["On 1 measured peak cross section of a transition metal's compound, BEB on Hartree–Fock's levels is off by 0.30 Å² (2.0%), but that is too few to judge. BEB on G₀W₀'s levels is off by 9.7%.", "The rates, and the cross sections away from the peak, aren't checked.", "On 23 measured first photoelectron bands of transition metals' compounds (mostly closed shells), G₀W₀ is off by a mean of 0.25 eV (2.6%) and at most 0.7 eV, which passes the limit of 5% that was set beforehand. Their deeper levels aren't checked.", "On 16 measured polarisabilities (of hydrides, halides, three metallocenes and OsO4), ωB97M-V is off by a mean of 0.31 Å³ (3.6%), which passes the limit of 6% that was set beforehand, as do its trends. It had no case like this one, so this counts as unchecked."], "doubts": ["Some of these results are doubtful; see the notes after them."], "vertical_ionisation_energy_eV": {"ωB97M-V": 7.49, "PBE0-D3(BJ)": 7.81, "r²SCAN-D4": 7.91, "B2GP-PLYP-D3(BJ)": 7.87}, "Hartree–Fock_orbitals_[binding_eV,kinetic_eV,electrons]": [[8.2, 43.9, 4, "moved to the ionisation energy"], [8.3, 43.6, 2], [14.0, 38.5, 4], [15.1, 48.4, 2], [15.6, 50.6, 4], [16.8, 54.0, 8], [16.9, 46.6, 2], [17.3, 50.4, 14], [18.1, 29.2, 4], [18.7, 48.3, 2], [20.8, 44.2, 2], [21.5, 69.9, 8], [22.2, 59.6, 2], [28.7, 43.8, 2], [35.6, 58.5, 2], [40.7, 77.5, 10], [49.5, 49.0, 6], [80.6, 32.6, 2], [309.0, 436.2, 14], [425.3, 601.7, 2], [561.7, 794.4, 10]], "BEB_cross_section_Å²": {"8 eV": 0.212, "10 eV": 1.36, "12 eV": 2.47, "15 eV": 3.91, "20 eV": 7.54, "30 eV": 15.0, "50 eV": 21.8, "70 eV": 24.0, "100 eV": 24.2, "200 eV": 20.3, "500 eV": 12.5, "1000 eV": 7.69}, "its_peak": {"eV": 86, "Å²": 24.4}, "BEB_rate_coefficient_for_Maxwellian_electrons_m³_per_s": {"kT = 2 eV": {"value": 1.4e-15, "with_the_methods'_highest_and_lowest_ionisation_energies": [1.1e-15, 1.4e-15]}, "kT = 3 eV": {"value": 7.1e-15, "with_the_methods'_highest_and_lowest_ionisation_energies": [6.1e-15, 7.1e-15]}, "kT = 5 eV": {"value": 3.4e-14, "with_the_methods'_highest_and_lowest_ionisation_energies": [3.1e-14, 3.4e-14]}, "kT = 10 eV": {"value": 1.6e-13, "with_the_methods'_highest_and_lowest_ionisation_energies": [1.5e-13, 1.6e-13]}}, "on_G₀W₀'s_levels": {"G₀W₀_levels_[binding_eV,kinetic_eV,electrons,make-up]": [[7.5, 46.6, 4, "64% Mo 4d"], [7.7, 46.8, 2, "63% Mo 4d, 23% O 2p"], [12.9, 50.0, 2, "41% C 2s, 37% C 2p"], [13.0, 41.9, 4, "37% C 2p, 35% N 2p"], [13.5, 49.5, 4, "34% C 2s, 33% C 2p"], [14.5, 48.5, 2, "32% Mo 4d, 24% C 2p"], [14.8, 50.6, 2, "31% Mo 4d, 22% O 2p"], [15.0, 55.3, 6, "70% O 2p, 27% C 2p"], [15.4, 52.3, 12, "64% O 2p, 31% C 2p"], [15.7, 50.7, 4, "50% O 2p, 30% C 2p"], [16.9, 30.0, 4, "50% C 2p, 23% N 2p"], [18.3, 70.0, 8, "55% O 2p, 20% O 2s"], [18.8, 54.7, 2, "28% C 2s, 27% O 2p"], [18.9, 46.5, 2, "30% C 2p, 20% N 2p"], [25.4, 45.8, 2, "40% C 2s, 37% N 2p"], [30.2, 59.1, 2, "50% N 2s, 25% C 2s"], [34.1, 78.6, 10, "58% O 2s"], [44.1, 49.2, 6, "96% Mo 4p", "DFT's"], [71.1, 32.9, 2, "92% Mo 4s", "DFT's"], [282.5, 435.4, 14, "99% C 1s", "DFT's"], [394.0, 601.1, 2, "99% N 1s", "DFT's"], [524.9, 793.7, 10, "100% O 1s", "DFT's"]], "BEB_cross_section_Å²": {"8 eV": 0.239, "10 eV": 1.45, "12 eV": 2.55, "15 eV": 4.42, "20 eV": 9.87, "30 eV": 18.5, "50 eV": 26.1, "70 eV": 28.3, "100 eV": 28.2, "200 eV": 23.4, "500 eV": 14.2, "1000 eV": 8.74}, "its_peak": {"eV": 82, "Å²": 28.5}, "BEB_rate_coefficient_for_Maxwellian_electrons_m³_per_s": {"kT = 2 eV": 1.5e-15, "kT = 3 eV": 8.1e-15, "kT = 5 eV": 4.1e-14, "kT = 10 eV": 1.9e-13}, "agreement": "Its first level, at 7.51 eV, is within 1% of ωB97M-V's vertical ionisation energy without its spin–orbit shift. Its peak is 17% above that on Hartree–Fock's levels, and its rate at kT = 3 eV is 15% above theirs."}, "in_ωB97M-V": {"dipole_moment_D": 6.33, "mean_polarisability_Å³": 24.5}, "atoms_in_ωB97X-D3(BJ)_Å": "Mo 0.000 0.000 0.000; C -0.379 -1.614 1.210; O -0.591 -2.511 1.887; C -1.579 1.001 0.850; O -2.453 1.561 1.328; C 1.570 -1.006 -0.859; O 2.445 -1.564 -1.337; C 0.368 1.611 -1.219; O 0.578 2.510 -1.892; C 1.252 0.768 1.399; O 1.961 1.201 2.188; C -1.306 -0.811 -1.474; N -2.014 -1.257 -2.280; C -2.874 -1.807 -3.268; H -2.603 -2.856 -3.451; H -2.774 -1.237 -4.203; H -3.916 -1.756 -2.921", "notes_on_the_results": {"doubts": ["ωB97M-V lies 0.32 eV outside the other functionals' range for the vertical ionisation energy, so the main value is unsure. In smaller compounds of transition metals where it did so, CCSD(T) usually lay towards the others."]}, "run_times": ["ωB97X-D3(BJ) relaxations of a neutral species, with its vibrations, and its single points in four functionals and with spin–orbit coupling, and its ions at that structure, its Hartree–Fock orbitals and its dipole in small fields, in PySCF (17 atoms): 1,617 s on 16 vCPUs (AMD EPYC).", "ωB97X-D3(BJ) single points of a neutral and its cation, with the neutral's Hartree–Fock orbitals and G0W0 levels, in PySCF (17 atoms): 554 s on 16 vCPUs (AMD EPYC)."]}